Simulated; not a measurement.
{"material": "amorphous Ta₁O₂.₁₄N₀.₂₄ on monolayer WSe₂", "family": "amorphous insulators on monolayer channels", "design": {"channel": "WSe2", "host": "Ta", "guest": null, "share": 0.4, "nitrogen": 0.1}, "what": "one periodic stack of amorphous Ta₁O₂.₁₄N₀.₂₄ and monolayer WSe₂, with two interfaces", "formula": "Ta35W12H8N9O78Se24", "method": "A stack is periodic, with one perfect trigonal prismatic sheet of 12 formula units between the two faces of a film of the insulator. The film was melted and quenched alone by the learned potential PET-MAD, with every mass set to 25 u, and four hydrogens on each face, which extra anions balance (two H₂O in an oxide). Restraints kept it within 21 Å, the anions apart, and each hydrogen on an anion near its face. That potential, with D3's dispersion, laid the sheet on the film and set the stack's height. Then r²SCAN+rVV10 relaxed its atoms for up to about eight steps at Γ, and r²SCAN at one other k-point lined up the sheet and the film's middle by the potentials at their atoms. The insulator's edges are medians over 6 cells of the glass alone, which PET-MAD quenched and r²SCAN relaxed. They are from PBE0 with 1/ε∞ of exact exchange, in one snapshot of PET-MAD's zero-point and 300 K vibrations. The sheet is cut from the 2H crystal, as r²SCAN+rVV10 relaxes that. Its edges are the free sheet's in HSE06, each moved as spin–orbit coupling moves r²SCAN's. The code is our DFT code, but for the crystal, the spin–orbit shifts and the glass's ε∞, which are VASP's.", "check_against_measurements": {"summary": "This method failed its check, against 20 barriers for holes by photoemission on MoS₂ and WS₂ of one or more layers. A change of insulator was 1.31 eV off (root mean square), where 0.5 was allowed and predicting no change gives 1.28. The values were 1.0 eV off, and the worst, one each of TiO₂ and ZnO, 2.5 eV. Three changes of channel on silica were 0.95 eV off, against 0.57. Six conduction edges by internal photoemission were from 0.4 eV too low to 1.4 eV too high. These figures are from before hydrogen was tethered to the anions in the melt. The channel's gap, which the barrier for electrons subtracts, is unchecked, as are the density, the permittivity and the bonds.", "properties": {}}, "caveats": ["The barriers rest on the dipoles of the film's faces, which the potential and the assumed amount of hydrogen set, and the standard errors leave that out. The potential feels no long-range field, and nothing keeps a film unpolarised. So a stack's barriers are for the film's middle, between faces whose own can differ by 2 eV. An insulator that is grown on a sheet may meet it quite differently, and its screening of the sheet's gap isn't included.", "A stack has a gap if r²SCAN gives it over 0.3 eV at its one k-point. The others are averaged in, and the mean is unsound if they are the majority.", "By our own rule, a cell is partly crystallised if its cations' strongest Bragg peak is over half a perfect crystal's. Glassy ones have 0.15 to 0.4 of it, and some lie between.", "The hybrid's gaps of these glasses can miss those of real films by about 2 eV either way. Silica's is 9.9 eV against a measured 8.9 (Afanas'ev and Stesmans, 2000).", "The quick quench leaves defects in some films, such as molecules of water, or silicon with under four anions."], "this_stack": {"electron_barrier_ev": -0.097, "hole_barrier_ev": 3.116, "r2scan_gap_at_one_k_point_ev": 1.421}, "mean_of_all_stacks": {"electron_barrier_ev": 0.1, "hole_barrier_ev": 2.92, "percent_with_a_gap": 93.75}, "partly_crystallised": false, "strongest_bragg_peak_of_the_cations": 0.237, "closest_pair_across_without_hydrogen": {"atoms": "Se–O", "angstrom": 2.93}, "hydrogens_on_no_anion": 0, "oxygens_with_two_or_more_hydrogens": 0, "quench_ps": 13.8, "structure_from_learned_potential": {"lattice_angstrom": [[11.424, 0.0, 0.0], [-5.712, 9.894, 0.0], [0.0, 0.0, 24.731]], "sites_fractional": [["W", 0.1733, 0.6464, 0.0564], ["Se", 0.8375, 0.3125, 0.9909], ["Se", 0.8388, 0.3128, 0.1252], ["W", 0.3389, 0.9797, 0.0583], ["Se", 0.0046, 0.6468, 0.9902], ["Se", 0.0077, 0.6456, 0.1235], ["W", 0.1714, 0.1455, 0.0585], ["Se", 0.8361, 0.8109, 0.9921], ["Se", 0.8384, 0.8125, 0.1257], ["W", 0.3385, 0.4794, 0.0577], ["Se", 0.0045, 0.1441, 0.991], ["Se", 0.0044, 0.1462, 0.1253], ["W", 0.5049, 0.8127, 0.0578], ["Se", 0.1719, 0.478, 0.9897], ["Se", 0.1708, 0.4793, 0.1238], ["W", 0.5045, 0.3125, 0.0587], ["Se", 0.1718, 0.979, 0.9918], ["Se", 0.1715, 0.9787, 0.1258], ["W", 0.6704, 0.6455, 0.0591], ["Se", 0.3379, 0.3113, 0.9911], ["Se", 0.3376, 0.3132, 0.1256], ["W", 0.8375, 0.9786, 0.0585], ["Se", 0.5057, 0.6462, 0.9908], ["Se", 0.5033, 0.6458, 0.1256], ["W", 0.671, 0.1461, 0.0583], ["Se", 0.3401, 0.8146, 0.99], ["Se", 0.3381, 0.8118, 0.1246], ["W", 0.8386, 0.479, 0.058], ["Se", 0.5045, 0.1465, 0.991], ["Se", 0.5047, 0.146, 0.1258], ["W", 0.0047, 0.8126, 0.0583], ["Se", 0.6715, 0.4794, 0.9919], ["Se", 0.6725, 0.4791, 0.1258], ["W", 0.0043, 0.3119, 0.0575], ["Se", 0.6721, 0.9797, 0.9909], ["Se", 0.6708, 0.9791, 0.1255], ["O", 0.667, 0.6621, 0.729], ["Ta", 0.0713, 0.6633, 0.273], ["Ta", 0.9672, 0.0902, 0.2971], ["O", 0.0538, 0.8117, 0.3243], ["O", 0.0399, 0.128, 0.5128], ["Ta", 0.6057, 0.9315, 0.3092], ["O", 0.7551, 0.6304, 0.6425], ["O", 0.7976, 0.8817, 0.4528], ["O", 0.1343, 0.2096, 0.4235], ["O", 0.2417, 0.8028, 0.2495], ["Ta", 0.4884, 0.576, 0.2912], ["O", 0.2473, 0.0647, 0.8685], ["O", 0.9483, 0.7029, 0.231], ["O", 0.8772, 0.0199, 0.6755], ["N", 0.6405, 0.0591, 0.6355], ["O", 0.8721, 0.5671, 0.3123], ["O", 0.3077, 0.6932, 0.7815], ["O", 0.4473, 0.1136, 0.5823], ["O", 0.9042, 0.2935, 0.6669], ["O", 0.8007, 0.7395, 0.3608], ["O", 0.4439, 0.8705, 0.7065], ["O", 0.7567, 0.6929, 0.8302], ["Ta", 0.8507, 0.731, 0.2862], ["O", 0.573, 0.4385, 0.5352], ["Ta", 0.1037, 0.8484, 0.3973], ["O", 0.6281, 0.8115, 0.6506], ["Ta", 0.6568, 0.3826, 0.4817], ["O", 0.3958, 0.1867, 0.3639], ["O", 0.4162, 0.3917, 0.3059], ["Ta", 0.4231, 0.8174, 0.4866], ["N", 0.7686, 0.7398, 0.5453], ["Ta", 0.0873, 0.0051, 0.6839], ["Ta", 0.9465, 0.0586, 0.4459], ["O", 0.3129, 0.89, 0.512], ["O", 0.2352, 0.4187, 0.6876], ["O", 0.8818, 0.0084, 0.8135], ["Ta", 0.7799, 0.8018, 0.6796], ["N", 0.3567, 0.467, 0.781], ["O", 0.5398, 0.736, 0.8074], ["O", 0.196, 0.0475, 0.6211], ["O", 0.534, 0.7159, 0.4719], ["O", 0.0731, 0.8479, 0.5469], ["N", 0.6471, 0.3284, 0.6519], ["N", 0.5247, 0.49, 0.8712], ["O", 0.519, 0.7671, 0.2731], ["O", 0.6581, 0.5763, 0.4487], ["Ta", 0.9062, 0.7147, 0.5767], ["O", 0.8473, 0.1546, 0.452], ["Ta", 0.1613, 0.661, 0.631], ["O", 0.3485, 0.1856, 0.7703], ["O", 0.6732, 0.9668, 0.747], ["Ta", 0.2594, 0.9805, 0.5625], ["O", 0.7145, 0.2979, 0.533], ["Ta", 0.7784, 0.0936, 0.8175], ["O", 0.2902, 0.8475, 0.6183], ["O", 0.7729, 0.047, 0.278], ["Ta", 0.6611, 0.475, 0.6916], ["O", 0.1863, 0.9524, 0.7223], ["O", 0.5002, 0.8549, 0.5565], ["O", 0.5541, 0.4215, 0.7581], ["O", 0.0548, 0.5099, 0.2402], ["O", 0.8228, 0.4925, 0.731], ["O", 0.5295, 0.224, 0.452], ["N", 0.7923, 0.2166, 0.7587], ["Ta", 0.5606, 0.5824, 0.8011], ["O", 0.0411, 0.2638, 0.2649], ["O", 0.1269, 0.5693, 0.5655], ["Ta", 0.2308, 0.2466, 0.4961], ["Ta", 0.9201, 0.3982, 0.7317], ["O", 0.4823, 0.9947, 0.3219], ["O", 0.9802, 0.9236, 0.8916], ["N", 0.3037, 0.5223, 0.2503], ["Ta", 0.6258, 0.2047, 0.5997], ["Ta", 0.9143, 0.8567, 0.8208], ["Ta", 0.1155, 0.437, 0.3043], ["N", 0.4554, 0.4156, 0.6632], ["O", 0.6748, 0.1817, 0.3783], ["O", 0.0439, 0.6907, 0.4372], ["Ta", 0.78, 0.1077, 0.69], ["O", 0.288, 0.9397, 0.3996], ["Ta", 0.4891, 0.8477, 0.6348], ["Ta", 0.065, 0.5817, 0.4922], ["O", 0.1085, 0.5548, 0.6967], ["O", 0.9066, 0.5788, 0.5286], ["O", 0.0741, 0.8523, 0.8103], ["Ta", 0.4846, 0.8624, 0.7819], ["O", 0.9518, 0.3417, 0.3491], ["O", 0.3868, 0.9482, 0.8069], ["O", 0.2754, 0.1164, 0.5106], ["O", 0.7908, 0.4235, 0.4273], ["O", 0.6651, 0.6328, 0.263], ["O", 0.5138, 0.6191, 0.3627], ["O", 0.8754, 0.2319, 0.8692], ["O", 0.1361, 0.6052, 0.3339], ["Ta", 0.3455, 0.3287, 0.7314], ["O", 0.0038, 0.6657, 0.6329], ["O", 0.1616, 0.1801, 0.7119], ["Ta", 0.2912, 0.2792, 0.3661], ["O", 0.9182, 0.8705, 0.7365], ["Ta", 0.4781, 0.0878, 0.39], ["O", 0.342, 0.6502, 0.6396], ["O", 0.9144, 0.0694, 0.3674], ["Ta", 0.5997, 0.6185, 0.5218], ["O", 0.9998, 0.4168, 0.4626], ["O", 0.2658, 0.3541, 0.5611], ["Ta", 0.261, 0.0081, 0.8029], ["Ta", 0.3487, 0.4701, 0.6231], ["Ta", 0.22, 0.5191, 0.7537], ["O", 0.4849, 0.6037, 0.5791], ["O", 0.2555, 0.6598, 0.4709], ["O", 0.9147, 0.9155, 0.2676], ["N", 0.0515, 0.4221, 0.7867], ["O", 0.15, 0.142, 0.3224], ["O", 0.5048, 0.9601, 0.4384], ["O", 0.3647, 0.3484, 0.4414], ["O", 0.2283, 0.4114, 0.3512], ["Ta", 0.6707, 0.7336, 0.4099], ["O", 0.6078, 0.9825, 0.8442], ["O", 0.643, 0.8753, 0.372], ["Ta", 0.8466, 0.2918, 0.4101], ["O", 0.942, 0.8617, 0.6341], ["O", 0.0435, 0.9525, 0.4278], ["H", 0.2765, 0.4428, 0.2244], ["H", 0.3091, 0.5988, 0.2272], ["H", 0.3097, 0.8793, 0.2695], ["H", 0.8602, 0.5438, 0.3503], ["H", 0.0804, 0.9805, 0.892], ["H", 0.4398, 0.4004, 0.8781], ["H", 0.5983, 0.5044, 0.8977], ["H", 0.952, 0.3152, 0.8557]]}, "structure_after_r2scan": {"lattice_angstrom": [[11.424, 0.0, 0.0], [-5.712, 9.894, 0.0], [0.0, 0.0, 24.731]], "sites_fractional": [["W", 0.1677, 0.6231, 0.0595], ["Se", 0.8325, 0.2894, 0.9933], ["Se", 0.8338, 0.2899, 0.1288], ["W", 0.3333, 0.9563, 0.0611], ["Se", 0.9995, 0.6233, 0.9926], ["Se", 0.0019, 0.6228, 0.1265], ["W", 0.1663, 0.1226, 0.0612], ["Se", 0.8306, 0.7876, 0.994], ["Se", 0.833, 0.7899, 0.1287], ["W", 0.3331, 0.456, 0.0607], ["Se", 0.9995, 0.1219, 0.9934], ["Se", 0.9994, 0.1228, 0.1287], ["W", 0.5004, 0.7904, 0.0608], ["Se", 0.1664, 0.4549, 0.9925], ["Se", 0.1655, 0.4559, 0.1272], ["W", 0.4996, 0.2893, 0.0615], ["Se", 0.1668, 0.9561, 0.9939], ["Se", 0.166, 0.9556, 0.1288], ["W", 0.666, 0.6224, 0.0618], ["Se", 0.3332, 0.2887, 0.9936], ["Se", 0.3327, 0.2899, 0.1289], ["W", 0.8327, 0.9559, 0.0611], ["Se", 0.5005, 0.6237, 0.9938], ["Se", 0.4993, 0.6231, 0.1287], ["W", 0.6667, 0.1235, 0.0612], ["Se", 0.3349, 0.7915, 0.9927], ["Se", 0.3331, 0.7885, 0.1279], ["W", 0.8336, 0.4557, 0.0608], ["Se", 0.4997, 0.1233, 0.9936], ["Se", 0.4996, 0.1225, 0.129], ["W", 0.9993, 0.7897, 0.0608], ["Se", 0.6664, 0.456, 0.9942], ["Se", 0.6675, 0.4559, 0.1291], ["W", 0.999, 0.2887, 0.0606], ["Se", 0.6672, 0.9572, 0.9933], ["Se", 0.6664, 0.9566, 0.1288], ["O", 0.6596, 0.6562, 0.7263], ["Ta", 0.0827, 0.6826, 0.2721], ["Ta", 0.9742, 0.1088, 0.2961], ["O", 0.0625, 0.8291, 0.3236], ["O", 0.0421, 0.1358, 0.5126], ["Ta", 0.613, 0.9529, 0.3088], ["O", 0.7496, 0.624, 0.6409], ["O", 0.8008, 0.8976, 0.4534], ["O", 0.14, 0.2215, 0.4241], ["O", 0.2549, 0.8204, 0.2517], ["Ta", 0.4998, 0.5963, 0.29], ["O", 0.2346, 0.0604, 0.8646], ["O", 0.9619, 0.7232, 0.23], ["O", 0.8797, 0.0179, 0.6732], ["N", 0.6366, 0.0551, 0.6379], ["O", 0.8812, 0.5859, 0.3104], ["O", 0.3045, 0.6952, 0.7838], ["O", 0.4421, 0.1105, 0.5841], ["O", 0.9013, 0.293, 0.6654], ["O", 0.8106, 0.7617, 0.3588], ["O", 0.4407, 0.8637, 0.7062], ["O", 0.752, 0.6841, 0.8269], ["Ta", 0.8604, 0.7495, 0.2834], ["O", 0.5817, 0.4477, 0.5312], ["Ta", 0.1078, 0.8638, 0.3966], ["O", 0.6249, 0.8087, 0.6491], ["Ta", 0.6803, 0.3917, 0.4873], ["O", 0.4065, 0.2064, 0.3656], ["O", 0.4241, 0.412, 0.3073], ["Ta", 0.4263, 0.8265, 0.4854], ["N", 0.7667, 0.7435, 0.5457], ["Ta", 0.078, 0.0076, 0.6814], ["Ta", 0.9496, 0.0738, 0.4455], ["O", 0.3092, 0.8915, 0.5112], ["O", 0.2374, 0.4246, 0.6867], ["O", 0.8813, 0.0038, 0.812], ["Ta", 0.7761, 0.7956, 0.6777], ["N", 0.3529, 0.4668, 0.7801], ["O", 0.5377, 0.7341, 0.8039], ["O", 0.1855, 0.0479, 0.6181], ["O", 0.5377, 0.7303, 0.471], ["O", 0.0699, 0.8388, 0.546], ["N", 0.6418, 0.3226, 0.6534], ["N", 0.5221, 0.4931, 0.8719], ["O", 0.5293, 0.7867, 0.274], ["O", 0.6666, 0.6001, 0.4458], ["Ta", 0.9009, 0.7086, 0.5745], ["O", 0.8501, 0.1691, 0.4525], ["Ta", 0.1561, 0.6603, 0.6287], ["O", 0.3421, 0.1844, 0.768], ["O", 0.6733, 0.9692, 0.746], ["Ta", 0.256, 0.9816, 0.5619], ["O", 0.7215, 0.2933, 0.5374], ["Ta", 0.779, 0.0898, 0.8171], ["O", 0.2816, 0.8473, 0.6184], ["O", 0.7826, 0.0671, 0.2784], ["Ta", 0.6575, 0.4723, 0.6919], ["O", 0.1784, 0.957, 0.72], ["O", 0.4989, 0.8632, 0.5561], ["O", 0.5488, 0.419, 0.7577], ["O", 0.0684, 0.5289, 0.2403], ["O", 0.8172, 0.4902, 0.7312], ["O", 0.5481, 0.2362, 0.4538], ["N", 0.7986, 0.2167, 0.7578], ["Ta", 0.5561, 0.5781, 0.8007], ["O", 0.0536, 0.2825, 0.2646], ["O", 0.1242, 0.5754, 0.5614], ["Ta", 0.2342, 0.2521, 0.496], ["Ta", 0.9181, 0.3985, 0.7303], ["O", 0.4815, 0.0063, 0.3227], ["O", 0.9705, 0.9115, 0.8907], ["N", 0.3136, 0.5401, 0.2517], ["Ta", 0.6213, 0.1991, 0.6017], ["Ta", 0.91, 0.8493, 0.8199], ["Ta", 0.1244, 0.4554, 0.3041], ["N", 0.4531, 0.4145, 0.6622], ["O", 0.679, 0.1872, 0.3744], ["O", 0.0458, 0.7045, 0.4366], ["Ta", 0.783, 0.1074, 0.6893], ["O", 0.2921, 0.9581, 0.4014], ["Ta", 0.4874, 0.8467, 0.6344], ["Ta", 0.0709, 0.5917, 0.4876], ["O", 0.1072, 0.5547, 0.6946], ["O", 0.8895, 0.5686, 0.5233], ["O", 0.0687, 0.8452, 0.807], ["Ta", 0.4836, 0.8627, 0.7821], ["O", 0.9551, 0.3559, 0.3452], ["O", 0.3855, 0.9514, 0.8042], ["O", 0.2741, 0.1166, 0.5096], ["O", 0.7957, 0.4297, 0.4252], ["O", 0.6748, 0.6488, 0.2613], ["O", 0.5202, 0.6403, 0.3616], ["O", 0.8748, 0.2295, 0.8672], ["O", 0.1403, 0.6203, 0.3346], ["Ta", 0.3402, 0.3277, 0.7302], ["O", 0.9908, 0.6506, 0.6302], ["O", 0.1541, 0.1833, 0.7101], ["Ta", 0.2981, 0.2975, 0.3662], ["O", 0.9107, 0.8645, 0.7345], ["Ta", 0.4833, 0.103, 0.3908], ["O", 0.3374, 0.6505, 0.6361], ["O", 0.9228, 0.0906, 0.3669], ["Ta", 0.6003, 0.626, 0.5183], ["O", 0.0103, 0.4299, 0.4568], ["O", 0.264, 0.3558, 0.5613], ["Ta", 0.2544, 0.0047, 0.8004], ["Ta", 0.3493, 0.4728, 0.622], ["Ta", 0.2194, 0.5247, 0.7531], ["O", 0.4839, 0.6043, 0.5765], ["O", 0.2591, 0.6679, 0.4672], ["O", 0.9254, 0.9347, 0.2669], ["N", 0.0512, 0.4284, 0.7855], ["O", 0.1584, 0.1597, 0.3234], ["O", 0.508, 0.9726, 0.4392], ["O", 0.3697, 0.3609, 0.443], ["O", 0.2326, 0.427, 0.3532], ["Ta", 0.6799, 0.7533, 0.4074], ["O", 0.6064, 0.9806, 0.8429], ["O", 0.6494, 0.8973, 0.3717], ["Ta", 0.8498, 0.3, 0.4061], ["O", 0.9386, 0.8541, 0.6327], ["O", 0.043, 0.9642, 0.4262], ["H", 0.2859, 0.459, 0.2267], ["H", 0.3183, 0.615, 0.2278], ["H", 0.3255, 0.8967, 0.2713], ["H", 0.8675, 0.56, 0.3482], ["H", 0.0699, 0.9729, 0.8924], ["H", 0.4319, 0.4151, 0.8838], ["H", 0.5956, 0.5083, 0.8985], ["H", 0.9497, 0.3175, 0.857]]}, "definitions": "The barrier for holes is the channel's valence edge less the insulator's, and that for electrons is the insulator's conduction edge less the channel's. By our own rule, the glass's valence edge passes over one filled level for every 20 anions, which in oxides usually puts it 0.2 to 0.7 eV under the highest, and with nitrogen can put it further. Its conduction edge passes over up to as many empty levels that are spread over fewer than ten atoms.", "run_times": ["r²SCAN and HSE06 on the channel in our DFT code, 2 runs (3 to 12 atoms): 24 to 45 s each on 16 vCPUs (AMD EPYC, Intel Xeon).", "melt, quench and vibrations of the glass with PET-MAD, 6 runs (98 atoms): 808 to 2,066 s each on 4 vCPUs (AMD EPYC, Intel Xeon).", "r²SCAN relaxation of the glass in our DFT code, 6 runs (98 atoms): 106 to 384 s each on 16 vCPUs (AMD EPYC).", "levels of the glass in our DFT code, once with HSE06 and twice with dielectric-dependent PBE0, 6 runs (98 atoms): 179 to 394 s each on 16 vCPUs (AMD EPYC).", "melt and quench of the film with PET-MAD, 16 runs (130 atoms): 721 to 2,483 s each on 4 vCPUs (AMD EPYC, Intel Xeon).", "relaxation of the sheet on the film with PET-MAD and D3, 16 runs (166 atoms): 182 to 641 s each on 4 vCPUs (AMD EPYC, Intel Xeon).", "r²SCAN+rVV10 relaxation of the stack in our DFT code, 16 runs (166 atoms): 84 to 147 s each on 16 vCPUs (AMD EPYC, Intel Xeon)."]}